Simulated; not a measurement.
{"formula": "C11H12N4", "space_group": "P-1", "property": "band gap under pressure", "method": {"name": "r²SCAN+rVV10, from cells of slightly less and more volume with the shape and atoms relaxed, at 0 K", "program": "dft", "known_error": "In our tests of r²SCAN on nine mostly stiff crystals without moments, the gap's dE/d ln V was on average 1.0 eV from the measured one and its dE/dP 7 meV per GPa, though a soft crystal's error per GPa can be many times that."}, "notes": ["Its molecules, chains or layers are only weakly bound to one another, so the modulus, and any slope per GPa, is rough.", "The remaining notes are on the crystal's structure and ground state.", "In a crystal of molecules, the gap in r²SCAN+rVV10 was typically 35 to 45% narrower than by G₀W₀ in our tests."], "structure": {"cell": {"a": 6.943, "b": 7.533, "c": 9.594, "alpha": 80.71, "beta": 85.61, "gamma": 85.59}, "sites": [["C", "2i", 0.1145, 0.242, 0.1387], ["C", "2i", 0.1506, 0.2934, -0.0071], ["C", "2i", 0.1525, 0.065, 0.2009], ["C", "2i", 0.2004, 0.5301, 0.5941], ["C", "2i", 0.2243, 0.1677, 0.9095], ["C", "2i", 0.2285, 0.937, 0.1177], ["C", "2i", 0.2648, 0.9886, 0.9708], ["C", "2i", 0.2768, 0.7507, 0.1771], ["C", "2i", 0.286, 0.4381, 0.4748], ["C", "2i", 0.3494, 0.2428, 0.5085], ["C", "2i", 0.3475, 0.8554, 0.8886], ["H", "2i", 0.0598, 0.3415, 0.2042], ["H", "2i", 0.0809, 0.4544, 0.6488], ["H", "2i", 0.1247, 0.4327, 0.9449], ["H", "2i", 0.1262, 0.0232, 0.3137], ["H", "2i", 0.1483, 0.6682, 0.5563], ["H", "2i", 0.2288, 0.166, 0.5605], ["H", "2i", 0.2532, 0.2067, 0.7966], ["H", "2i", 0.3095, 0.5307, 0.6707], ["H", "2i", 0.3783, 0.8904, 0.7753], ["H", "2i", 0.4003, 0.1899, 0.412], ["H", "2i", 0.4051, 0.5142, 0.1216], ["H", "2i", 0.4666, 0.2229, 0.5811], ["N", "2i", 0.2479, 0.6922, 0.3127], ["N", "2i", 0.3089, 0.5113, 0.3441], ["N", "2i", 0.3557, 0.6422, 0.0827], ["N", "2i", 0.3936, 0.6902, 0.9426]], "relaxed_in": "r²SCAN+rVV10", "starting_structure": "a measured one from the Crystallography Open Database"}, "values": {"gap_slope_with_pressure_meV_per_GPa": -128, "gap_slope_with_log_volume_eV": 1.43, "least_direct_gap_slope_with_log_volume_eV": 1.31, "hydrostatic_bulk_modulus_GPa": 11.2}, "ground_state": {"method": "r²SCAN+rVV10", "program": "dft", "energy_above_hull_meV_per_atom": 234, "band_gap_eV": 2.21, "magnetic_order": "none"}, "notes_on_the_results": {"notes": ["With 2% less and more volume (steps of 0.02 in ln V), and the shape and atoms relaxed, the pressure changes by +0.24 and −0.20 GPa, which is a bulk modulus of 11.2 GPa. Each 1% of volume changes a by 0.39%, b by 0.26% and c by 0.41%, and the angles too.", "The r²SCAN+rVV10 gap changes by −29 meV when squeezed and by +28 meV when stretched, so dE/d ln V is 1.43 eV and dE/dP is −128.4 meV per GPa.", "The least direct gap changes by −26 meV when squeezed and by +26 meV when stretched, so its dE/d ln V is 1.31 eV and its dE/dP is −117.2 meV per GPa.", "The remaining notes are on the crystal's structure and ground state.", "Its volume ends 8% smaller than in the measured structure from which it began. The calculation leaves out thermal and zero-point expansion."]}, "run_times": {"this_property": ["r²SCAN+rVV10 relaxation in a fixed cell, 11 runs (54 atoms, 80 k-points): from 16 s (1 step) to 74 s (5 steps) on 16 vCPUs, summing to 8.3 min.", "r²SCAN+rVV10 single point with band energies, 3 runs (54 atoms, 24 k-points, bands at 55 k-points): 10 to 27 s each on 16 vCPUs, summing to 49 s.", "Together these used 2.4 vCPU-hours."]}}